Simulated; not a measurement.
{"formula": "Sr2RhGa2", "space_group": "C2/m", "property": "optical response and colour of a metal", "method": {"name": "r²SCAN", "program": "dft", "known_error": "In our tests on 21 metals, its reflectance near 633 nm missed the measured one by 4 percentage points in the median, but by 19 to 28 in copper, TiN and AuAl₂, and in an earlier test by 38 in VN."}, "notes": ["The spectrum is that of independent particles, without local fields or spin–orbit coupling. The free electrons' damping isn't calculated, but taken as 0.1 eV. The transitions between bands are smeared by 0.1 eV, and their lifetimes, which would smooth peaks and dips, are left out.", "A reflectance is a flat surface's at normal incidence, and the colour is that of its mirror reflection in daylight. They and ε are means over polarisations. The film is free-standing and has that mean ε, and the sunlight is AM1.5G. The sphere is far smaller than the wavelength, and a value for a range is a mean over photon energy.", "The lowest plasmon is taken as the first energy at which ε₁ rises through zero with an ε₂ under 2, or under 5 if that zero is sharp. The strongest peak of energy loss can lie far higher. Over 8 eV ε₁ often grazes zero, so the plasmon can be many eV wide, and another zero could have counted. Its energy hasn't been tested against measurement."], "structure": {"cell": {"a": 11.798, "b": 4.339, "c": 11.298, "beta": 117.24}, "sites": [["Sr", "4i", 0.0054, 0, 0.1623], ["Sr", "4i", 0.1937, 0, 0.6168], ["Rh", "4i", 0.2944, 0, 0.1566], ["Ga", "4i", 0.3109, 0, 0.9401], ["Ga", "4i", 0.4973, 0, 0.6216]], "relaxed_in": "r²SCAN", "starting_structure": "a calculated one from the Alexandria database"}, "values": {"unscreened_plasma_energy_of_free_electrons_eV": 2.96, "least_unscreened_plasma_energy_over_polarisations_eV": 1.71, "polarisation_of_plasmon_and_onset": "in the direction in which the crystal conducts best", "lowest_plasmon_eV": 11.61, "interband_onset_eV": null, "reflectance_percent": {"450 nm": 52, "550 nm": 56, "633 nm": 58, "650 nm": 58}, "permittivity_at_633_nm": {"ε1": -5.9, "ε2": 14}, "interband_ε2": {"0.5 eV": 62, "0.75 eV": 41, "1 eV": 29, "1.25 eV": 21, "1.5 eV": 20, "2 eV": 13, "3 eV": 6.5, "5 eV": 2.8}, "plasmonic_quality_−ε1/ε2_at_633_nm": 0.41, "colour_CIELAB": {"L*": 79, "a*": 0, "b*": 4, "C*": 4}, "sunlight_absorbed_by_an_opaque_piece_percent": 41, "daylight_through_a_10_nm_film_percent": 33, "width_of_hyperbolic_range_eV": 0.0, "absorption_of_a_small_sphere_in_water_um2_per_um3": {"400 to 700 nm": 26, "700 to 1350 nm": 6.1}, "mean_interband_ε2_from_800_to_2500_nm": 32}, "ground_state": {"method": "r²SCAN", "program": "dft", "energy_above_hull_meV_per_atom": 64, "magnetic_order": "none"}, "notes_on_the_results": {"notes": ["The free electrons' plasma energy is 2.96 eV (4.0 along b, 2.7 at 15° from c and 1.7 at 12° from a). The plasmon is given for light polarised in the direction in which the crystal conducts best. That polarisation's ε₁ first rises through zero at 4.81 eV, but with an ε₂ of 2.1 that is too damped to count as a plasmon. With such a loss a zero counts only if its width is under a fifth of its energy, and this one's width is 1.22 eV. The lowest zero that is sharp, or has little loss, is the plasmon at 11.61 eV.", "Up to 8 eV, the mean ε₂ of the transitions between bands has a local peak of 3.8 at 7.2 eV. For light polarised in the direction in which the crystal conducts best, the ε₂ of the transitions between bands is already over 1 at 0.3 eV, the lowest energy that is looked at, so no onset is given. A clear window, in which it stays under 1 just above the plasmon, is looked for only where the plasmon lies under 5 eV.", "At 633 nm, by axis, ε is −10 + 20i at 42° from c, −8.2 + 10i along b and 0.44 + 13i at 15° from a. Depending on the polarisation, the reflectance runs from 46 to 64%, a contrast of 18 points.", "Between 0.5 and 5 eV, a small sphere of it in water absorbs with its most prominent peak at 4.28 eV, where its cross-section for each volume is 90 μm² per μm³ and ε is −1.6 + 2.9i for the polarisation that absorbs most. The sphere's plasmon needs ε₁ near −3.5 and a small ε₂.", "From 0.3 eV, the lowest energy that is looked at, to 1.87 eV, ε₁ is negative for one polarisation and positive for another, and that is the widest of several such stretches. But to count as hyperbolic it has to be larger in size than ε₂ in both, and no such range is 0.05 eV wide. Within that stretch it comes nearest at 0.80 eV, where ε is −44 + 55i along b and 9.5 + 28i along a."]}, "run_times": {"this_property": ["r²SCAN single point with independent-particle optics (10 atoms, 240 k-points, 120-point k-mesh for the optics, 166 bands, k·p interpolation between the k-points): 43 s on 16 vCPUs (AMD EPYC)."]}}